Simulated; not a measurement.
{"formula": "Pb2ZrTiO6", "space_group": "R3m", "property": "a dopant's or impurity's charge states, levels and formation energy", "of": {"defect": "interstitial Zn"}, "series": ["Guests between the atoms in Pb2ZrTiO6 (R3m)", "Zn between the atoms in different crystals"], "results": {"r²SCAN": {"method": {"name": "r²SCAN supercell at one k-point, searched from several starting structures in PBEsol, corrected for its size, and set against HSE06's band edges, with the energies of the states that are stable or nearly so from a larger supercell of 130 atoms", "program": "VASP 6.6.1 for the supercells and the alignment of the band edges, and our DFT code for the host's permittivities, gap in HSE06 and competing phases, with our own scripts for the search, the relaxations and the size correction", "known_error": "As it's run here, against 10 measured levels of interstitials (all in Si or Ge), this method was 0.08 eV off on average, or 7% of the gap (18% at worst), where guessing mid-gap is 27% off. Any that it didn't find in the gap (2) count as at its edge. That passed our mark. The tests of the method as it's run here weren't blind: the calculation, and our rules for which values count, were refined after results on those cases had been seen, though nothing was fitted to them. Formation energies were checked only for 8 interstitial 3d metals in Si, and were 0.43 eV (16%) from measured ones on average, and mostly too low.", "formation_energies": "They are VASP's, all lowered by 0.11 eV, which is our DFT code's difference from it on single points at a charge of +2, each with its own elements. That is because VASP's PAW files here are lighter."}, "values": {"host_band_gap_in_HSE06_eV": 3.88, "stable_charges": [2, 1, 0], "further_charges_may_be_stable": true, "transition_levels": [{"charges": "+2/+1", "rests_on": "the carrier's orbital in the distorted cell without it, which avoids self-interaction", "above_valence_band_eV": 3.33, "below_conduction_band_eV": 0.55, "kind": "electron localised at the defect"}, {"charges": "+1/0", "rests_on": "the carrier's orbital in the distorted cell without it, which avoids self-interaction", "above_valence_band_eV": 3.43, "below_conduction_band_eV": 0.45}], "formation_energy_with_fermi_level_at_valence_band_top_eV": {"+2": -2.41, "+1": 0.92, "0": 4.34}, "formation_energy_with_fermi_level_in_mid_gap_eV": 1.47, "growth_for_these_energies": {"favours_the_defect": "most", "chemical_potentials_from_elements_at_0_K_eV": {"Zn": -0.79}, "in_equilibrium_with": ["the phases into which the crystal would decompose, in its place", "elemental Pb", "solid PbO from the Materials Project", "solid ZnO from the Materials Project"]}, "unpaired_electrons": {"+2": 0, "+1": 1, "0": 0}, "capture_of_a_carrier": {"charge_before": 1, "captures": "hole", "zero_phonon_line_eV": 3.33, "relaxation_energy_eV": 0.77, "mean_phonon_energy_meV": 76, "huang_rhys_factor": null, "classical_barrier_to_nonradiative_capture_eV": 2.14, "emission_peak_if_radiative_eV": 2.56, "emission_width_at_300_K_eV": 0.6}}, "bader_charges": {"method": "Bader's partition of r²SCAN's density in our DFT code, on VASP's structures and spins, in units of e. They are usually much smaller than formal charges.", "by_the_cell's_charge": {"+2": {"guest": 1.18, "nearest_neighbours": [{"element": "O", "count": 4, "mean_charge": -1.3, "in_the_perfect_crystal": -1.3}]}, "0": {"guest": 0.95, "nearest_neighbours": [{"element": "Pb", "count": 1, "mean_charge": 0.7, "in_the_perfect_crystal": 1.39}, {"element": "O", "count": 4, "mean_charge": -1.32, "in_the_perfect_crystal": -1.3}]}}}, "second_code": {"method": "Our DFT code repeated the stable states in r²SCAN as single points on VASP's structures and spins, with its own PAW files and its own energies of the elements. It then searched each for a lower electronic state, with the spin free and the atoms held. The structures, the band edges, any change in a larger supercell and any hydrogen-like estimate are taken from the first calculation, so those aren't checked. For a localised carrier only the closed shell at its structure was repeated, since its energy is taken from that.", "levels_above_valence_band": {"(+2/+1)": {"VASP_eV": 3.33, "dft_eV": 3.35, "difference_as_percent_of_the_gap": 0.5}, "(+1/0)": {"VASP_eV": 3.43, "dft_eV": 3.48, "difference_as_percent_of_the_gap": 1.3}}, "formation_energy_from_the_elements_in_mid_gap": {"VASP_eV": 0.78, "dft_eV": 0.68, "difference_as_percent": -13.6}, "search_by_charge": {"+2": "It found no state more than 0.05 eV lower.", "0": "It found no state more than 0.05 eV lower."}}}, "HSE06": {"method": {"name": "HSE06 supercell at one k-point, with the atoms relaxed from where r²SCAN left them after a search in PBEsol, and corrected for its size, with r²SCAN's changes of energy in a larger supercell of 130 atoms", "program": "Our DFT code, after the semilocal runs in VASP 6.6.1, with our own scripts for the search, the relaxations and the size correction", "known_error": "As it's run here, against 9 measured levels of interstitials (all in Si or Ge), this method was 0.13 eV off on average, or 12% of the gap (28% at worst), where guessing mid-gap is 26% off. Any that it didn't find in the gap (2) count as at its edge. That missed our pass mark, since it lacked over a fifth of the levels. It gave no value for 1 more. The tests of the method as it's run here weren't blind: the calculation, and our rules for which values count, were refined after results on those cases had been seen, though nothing was fitted to them."}, "values": {"host_band_gap_eV": 3.92, "stable_charges": [2, 1, 0], "further_charges_may_be_stable": true, "transition_levels": [{"charges": "+2/+1", "above_valence_band_eV": 3.17, "below_conduction_band_eV": 0.75}, {"charges": "+1/0", "above_valence_band_eV": 3.76, "below_conduction_band_eV": 0.16}], "capture_of_a_carrier": {"charge_before": 1, "captures": "hole", "zero_phonon_line_eV": 3.17, "relaxation_energy_eV": 0.88, "mean_phonon_energy_meV": 76, "huang_rhys_factor": null, "classical_barrier_to_nonradiative_capture_eV": 1.49, "emission_peak_if_radiative_eV": 2.29, "emission_width_at_300_K_eV": 0.64}}}, "DD-RSH-CAM": {"method": {"name": "DD-RSH-CAM supercell at one k-point, with the atoms relaxed from where r²SCAN left them after a search in PBEsol, and corrected for its size, with r²SCAN's changes of energy in a larger supercell of 130 atoms", "program": "Our DFT code, after the semilocal runs in VASP 6.6.1, with our own scripts for the search, the relaxations and the size correction", "known_error": "As it's run here, against 9 measured levels of interstitials (all in Si or Ge), this method was 0.23 eV off on average, or 20% of the gap (54% at worst), and mostly too high, where guessing mid-gap is 26% off. Any that it didn't find in the gap (2) count as at its edge. That missed our pass mark, since it lacked over a fifth of the levels. It gave no value for 1 more. The tests of the method as it's run here weren't blind: the calculation, and our rules for which values count, were refined after results on those cases had been seen, though nothing was fitted to them."}, "values": {"host_band_gap_eV": 4.42, "stable_charges": [2, 1, 0], "further_charges_may_be_stable": true, "transition_levels": [{"charges": "+2/+1", "above_valence_band_eV": 3.19, "below_conduction_band_eV": 1.22}, {"charges": "+1/0", "above_valence_band_eV": null, "below_conduction_band_eV": null}], "capture_of_a_carrier": {"charge_before": 1, "captures": "hole", "zero_phonon_line_eV": 3.19, "relaxation_energy_eV": 1.01, "mean_phonon_energy_meV": 77, "huang_rhys_factor": null, "classical_barrier_to_nonradiative_capture_eV": 1.18, "emission_peak_if_radiative_eV": 2.19, "emission_width_at_300_K_eV": 0.69}}}}, "agreement": "The functionals r²SCAN, HSE06 and DD-RSH-CAM agree that this defect can turn positive (a donor level), and that it is stable at a charge of +2, +1 and 0. A level counts here however deep it is, and needn't dope the crystal. Further charges may be stable in each. Of the levels that can be compared, (+2/+1) differs most: r²SCAN, HSE06 and DD-RSH-CAM put it 86%, 81% and 72% of the way up their gaps, and differ by 14% of the gap. Levels that aren't settled in DD-RSH-CAM are left out of this comparison, and may differ more. These results aren't independent: the hybrids start from r²SCAN's structures and spins, or from each other's, and try no other charge, and r²SCAN takes HSE06's band edges.", "formation_energy_from_the_elements_in_mid_gap": {"about": "The guest comes from its element at 0 K, and any atom that it replaces returns to its own, so no compound limits their chemical potentials. The Fermi level is in the middle of HSE06's gap, and each method has its own lowest charge there. The elements have r²SCAN's structures and magnetic orders in each method, but for weak moments and moves worth under 0.05 eV, and any change that r²SCAN found in a larger supercell is added in each. Unless it's noted otherwise, the r²SCAN and rev-vdW-DF2 values are VASP's, shifted by our DFT code's difference from it on single points in r²SCAN. The HSE06 value comes from the same code and supercells as its levels, with no dispersion forces. The rev-vdW-DF2 value comes from single points in VASP on r²SCAN's structures and spins, at each charge within 0.5 eV of the lowest in r²SCAN. HSE06's and rev-vdW-DF2's formation energies haven't been checked against measurements.", "r²SCAN": {"program": "VASP, shifted towards our DFT code", "charge": 2, "energy_eV": 0.68}, "HSE06": {"program": "our DFT code", "charge": 2, "energy_eV": 0.69, "by_charge_with_fermi_level_at_valence_band_top_eV": {"+2": -3.23, "+1": -0.06, "0": 3.7}}, "rev-vdW-DF2": {"program": "VASP, shifted towards our DFT code", "charge": 2, "energy_eV": 1.04}, "agreement": {"on_the_sign": "they agree", "spread_eV": 0.36, "spread_as_percent_of_the_mean_size": 45}}, "explaining_quantities": {"about": "These are for the first supercell, and the charges that came out stable, except those whose energy is only an estimate. Each functional relaxes from the last one's structure, and stops once it's predicted to gain under 8 meV more (16 in r²SCAN, after its first step), so distances may be a few hundredths of an Å off its own minimum, or still the last one's. One k-point can split bonds that should be equal, by as much as 6% for a soft centre in a narrow gap, and so a splitting of that size doesn't show a real distortion. A guest's move off its site may be false too. Orbitals are Kohn–Sham ones at the supercell's one k-point, which misses the band edges, and count from that functional's own valence-band top with no correction for the cell's charge, so they aren't transition levels. The nearest atoms needn't all be bonded.", "host_band_edges_on_r²SCAN's_structure_with_the_mean_potentials_aligned": {"r²SCAN": {"valence_band_top_eV": 0.0, "conduction_band_bottom_eV": 2.99}, "HSE06": {"valence_band_top_eV": -0.43, "conduction_band_bottom_eV": 3.45}}, "host_static_permittivity_in_r²SCAN_principal_values": [30.0, 177.4, 177.4], "r²SCAN": {"moments_and_shares": "within VASP's atomic spheres", "by_charge": {"+2": {"nearest_atoms_Å": {"O": [2.01, 2.01, 2.02, 2.03]}, "largest_move_of_a_host_atom_Å": 0.75, "the_cell's_moment_μB": 0, "highest_filled_orbital": {"eV": -0.16, "percent_on_the_guest": 7}, "lowest_empty_orbital": {"eV": 3.05, "percent_on_the_guest": 0}}, "+1": {"nearest_atoms_Å": {"O": [2.01, 2.02, 2.02, 2.03]}, "largest_move_of_a_host_atom_Å": 0.8, "percent_of_the_trapped_carrier_on_the_guest": 0}, "0": {"nearest_atoms_Å": {"O": [2.06, 2.09, 2.11, 2.17], "Pb": [2.5]}, "largest_move_of_a_host_atom_Å": 0.8, "the_cell's_moment_μB": 0, "highest_filled_orbital": {"eV": 2.09, "percent_on_the_guest": 13}, "lowest_empty_orbital": {"eV": 3.03, "percent_on_the_guest": 0}}}}, "HSE06": {"moments_and_shares": "Hirshfeld's and Voronoi's, in our DFT code", "by_charge": {"+2": {"nearest_atoms_Å": {"O": [2.01, 2.01, 2.02, 2.03]}, "largest_move_of_a_host_atom_Å": 0.78, "the_cell's_moment_μB": 0, "highest_filled_orbital": {"eV": -0.21, "percent_on_the_guest": 2}, "lowest_empty_orbital": {"eV": 4.02, "percent_on_the_guest": 0}}, "+1": {"nearest_atoms_Å": {"O": [2.01, 2.02, 2.02, 2.02]}, "largest_move_of_a_host_atom_Å": 0.8, "the_cell's_moment_μB": 1, "moment_on_the_guest_μB": 0.0, "highest_filled_orbital": {"eV": 2.4, "percent_on_the_guest": 0}, "lowest_empty_orbital": {"eV": 4.05, "percent_on_the_guest": 0}}, "0": {"nearest_atoms_Å": {"O": [2.05, 2.09, 2.1, 2.15], "Pb": [2.52]}, "largest_move_of_a_host_atom_Å": 0.81, "the_cell's_moment_μB": 0, "highest_filled_orbital": {"eV": 2.31, "percent_on_the_guest": 13}, "lowest_empty_orbital": {"eV": 3.98, "percent_on_the_guest": 0}}}}, "DD-RSH-CAM": {"moments_and_shares": "Hirshfeld's and Voronoi's, in our DFT code", "by_charge": {"+2": {"nearest_atoms_Å": {"O": [2.01, 2.01, 2.01, 2.03]}, "largest_move_of_a_host_atom_Å": 0.79, "the_cell's_moment_μB": 0, "highest_filled_orbital": {"eV": -0.21, "percent_on_the_guest": 2}, "lowest_empty_orbital": {"eV": 4.68, "percent_on_the_guest": 0}}, "+1": {"nearest_atoms_Å": {"O": [2.01, 2.02, 2.02, 2.02]}, "largest_move_of_a_host_atom_Å": 0.82, "the_cell's_moment_μB": 1, "moment_on_the_guest_μB": 0.0, "highest_filled_orbital": {"eV": 1.63, "percent_on_the_guest": 0}, "lowest_empty_orbital": {"eV": 4.7, "percent_on_the_guest": 3}}}}}, "structure": {"host": {"relaxed_in": "r²SCAN", "relaxed_by": "our DFT code", "cell": {"a": 5.734, "c": 14.243}, "sites": [["Pb", "3a", 0, 0, 0], ["Pb", "3a", 0, 0, 0.4975], ["Zr", "3a", 0, 0, 0.7297], ["Ti", "3a", 0, 0, 0.2297], ["O", "9b", 0.1667, 0.8333, 0.2936], ["O", "9b", 0.1768, 0.8232, 0.7988]], "starting_structure": "a calculated one from the Materials Project"}, "defect_in_r²SCAN": {"supercell_vectors_Å": [[5.734, -6.621, -4.748], [-2.867, 8.276, -4.748], [5.734, 6.621, 4.748]], "the_16_nearest_atoms_from_the_guest_by_charge_Å": {"+2": [["O", -1.4, 0.88, -1.14], ["O", 1.45, -0.82, 1.12], ["O", 0.09, -1.64, -1.18], ["O", 0.02, 1.69, 1.13], ["Pb", 2.03, 1.18, -1.21], ["Pb", -1.74, -0.99, 1.75], ["Zr", -1.41, -0.81, -2.36], ["Ti", -1.37, 2.62, 0.15], ["Ti", 1.6, -2.49, 0.14], ["Zr", 1.51, 0.87, 2.48], ["O", 0.09, -3.31, 1.11], ["O", -2.82, 1.75, 1.13], ["O", -0.02, 3.33, -1.21], ["O", 2.89, -1.69, -1.2], ["O", -2.88, -1.72, -1.24], ["O", 2.97, 1.7, 1.1]], "+1": [["O", 1.47, -0.82, 1.08], ["O", 0.09, -1.62, -1.2], ["O", -1.38, 0.9, -1.17], ["O", 0.02, 1.71, 1.09], ["Pb", -1.81, -1.02, 1.64], ["Pb", 2.0, 1.2, -1.35], ["Zr", -1.41, -0.78, -2.38], ["Ti", 1.6, -2.5, 0.1], ["Ti", -1.36, 2.64, 0.1], ["Zr", 1.52, 0.87, 2.44], ["O", 0.12, -3.31, 1.09], ["O", -2.83, 1.8, 1.1], ["O", -2.86, -1.71, -1.27], ["O", 2.9, -1.7, -1.24], ["O", -0.04, 3.36, -1.24], ["O", 3.0, 1.71, 1.09]], "0": [["O", 0.43, -1.35, -1.49], ["O", 1.82, -0.61, 0.82], ["O", -0.98, 1.16, -1.46], ["O", 0.39, 1.98, 0.79], ["Pb", -1.76, -0.79, 1.59], ["Zr", -1.08, -0.52, -2.66], ["Ti", 1.84, -2.26, -0.21], ["Pb", 2.23, 1.35, -1.41], ["Zr", 1.76, 1.08, 2.2], ["Ti", -1.04, 2.82, -0.23], ["O", -2.47, 1.88, 0.81], ["O", 0.46, -3.14, 0.77], ["O", -2.57, -1.4, -1.56], ["O", 0.27, 0.35, 3.43], ["O", 3.22, -1.44, -1.51], ["O", 3.32, 1.89, 0.81]]}}}, "notes": {"on all the methods": ["Charges from +2 to 0 were calculated, in a supercell of 60 atoms whose images lie 10.0 Å apart. There, at one mean-value k-point, away from Γ, VASP relaxed 47 defect structures with PBEsol, and then, with r²SCAN, the best at each charge that the defect held. A relaxation stops, often at its first step in the second functional, once it is predicted to gain under 4 meV more in the first or 8 meV in the second (16 after its first step), and that gain is counted. One that runs out of steps may have up to 50 meV left. The size correction (after Kumagai and Oba) uses a static permittivity of 30 to 177 by axis. Of the structures in PBEsol, 24 began from random places, at charges of +2 and 0, and two of these came to no usable end. Where PBEsol left other forms near the best there, the lowest few were relaxed in r²SCAN too. That stage found no clearly lower state that is counted. Since the first supercell's size can decide between close structures, two more of them, at a charge of 0, were relaxed in r²SCAN in a larger one too. No clearly lower state came of that.", "Only its likeliest places and some random ones were calculated, so a lower one may have been missed.", "A guest that takes a host atom's site, and leaves that atom between the others, can count as this defect too, but the search often misses such forms. The values aren't compared with those of the two as separate defects, which may cost less.", "Only the nearest neighbours are listed, so longer bonds may be left out.", "Every value leaves out spin–orbit coupling, which in r²SCAN narrows the host's gap by 0.03 eV (1%).", "The host was relaxed with its symmetry kept. On a coarser k-mesh that both codes took, VASP's gap with the supercell's PAW files differs from our DFT code's in HSE06 by −0.056 eV (−1.4%), and in DD-RSH-CAM by +0.013 eV (+0.3%). The conduction-band bottom is set by our DFT code's gap, so depths below it from VASP's cells would change by as much against VASP's own.", "DD-RSH-CAM's share of exact exchange comes from the electronic permittivity in r²SCAN, and wasn't made self-consistent. Fitted to the screening in the random-phase approximation on r²SCAN's bands, its inverse range is 1.40 Å⁻¹.", "The search can still miss a lower structure. In 91 settled defects of a random sample, twelve further random starting structures at each charge that they held lowered the least energy at some Fermi level by over 0.1 eV in 11, in r²SCAN's first supercell. The median of those falls was 0.4 eV (17% of the gap), and the largest 1.9 eV. Counting unstable charges too, 27 of 424 states fell by over 0.1 eV. This record's values include no such further random structures.", "To scale any error here, 0.1 eV is 2.6% of this crystal's gap in HSE06. The tests and other runs of ours that the methods' notes cite mostly used earlier builds of the programs."], "on r²SCAN": ["Aligned by the mean electrostatic potential, HSE06's valence-band top lies 0.43 eV below r²SCAN's, and its conduction-band bottom 0.46 eV above r²SCAN's, whose gap is 2.99 eV with the supercell's settings. Unless it is said below, a deep level stays put while those edges move, so its depth changes by that edge's shift.", "With r²SCAN, VASP also relaxed the states that are stable or nearly so in a larger supercell, of 130 atoms whose images lie 12.8 Å apart, and corrected them likewise. That changed their energies by +0.15 eV at +2, +0.01 eV at +1 with the electron trapped and +0.09 eV at 0. The results include those changes, while the structures are the first cell's. Any other charge takes the change of the nearest one that was repeated without a trapped carrier. Counting from the valence-band top, the first cell alone gave (+2/0) at 3.40 eV. A still larger cell might move (+2/+1) and the formation energy by up to as much again, either way.", "At the level (+2/+1) the electron is localised on a single Ti (one with 6 O neighbours). Its energy is taken from the orbital that it fills, in the distorted cell with that orbital empty, since r²SCAN would spread it out, and moves with the conduction-band bottom from r²SCAN to HSE06.", "At a charge of +2, it has 4 O at 2.02 Å, and one Pb atom has moved 0.7 Å away from it. At a charge of 0, it has 4 O at 2.06 to 2.17 Å and 1 Pb at 2.50 Å, and one Pb atom has moved 0.8 Å away from it. At a charge of +1 the defect has the localised electron. 83% of its orbital is on one Ti. The Ti's 6 bonds to O, of 1.92 to 2.06 Å, change by between −0.01 and +0.12 Å.", "These energies put the crystal 31 meV per atom above its competing phases of other formulas, so it is taken as level with them, which narrows the chemical potentials' range or fixes them. From its element at 0 K, whatever else that would form, it costs 0.79 eV less.", "At a charge of +1 the defect can capture a hole from the valence-band top, which frees 3.33 eV. The atoms then move, by 3.5 amu^½ Å in mass-weighted distance, and give 0.77 eV to phonons, so the emission peaks at 2.56 eV. That relaxation includes its change of −0.01 eV from the first supercell to the larger one in r²SCAN, since that cell changed the two charges' energies unequally. Of the first supercell's 0.78 eV, 0.32 eV is the correction for the cell's size, mostly for the ions' polarisation beyond it. The motion and its forces are only those within the cell. By the forces that set off that motion, the phonons' mean energy is 76 meV. That makes the band 0.57 eV wide at half its height in the cold, and 0.60 eV at 300 K. The two states' parabolas cross 2.1 eV up, which is the classical barrier to capture without light. Any error in HSE06's gap passes into these energies. Stiff modes rule the phonons' mean energy, and far softer ones the atoms' motion, so that Huang–Rhys factor can't be trusted. In our tests of an earlier version of this method in GaN, emission peaks were 0.15 to 0.9 eV too low, or 4 to 26% of its gap.", "At a charge of 0 at least one starting structure didn't settle, or moved atoms too far out for this cell, and is left out. No run was made at a negative charge, since the search stops where PBEsol shows no level of the defect's own for more electrons, so such a state isn't ruled out.", "By this method an electron also traps itself in the perfect crystal, by 0.39 eV, so no more than the rest of its depth binds it to the defect.", "O₂ is taken as no richer than at 1000 K and 1 bar, and all else is at 0 K. With the Fermi level less than 1.21 eV above the valence-band top its energy is below zero, so it would form until it had pushed the Fermi level back.", "The charge +1 is stable by only 0.05 eV, which is within this method's error, so it may not be stable at all. In such a compound of Pb and Ti, HSE06's gap may be too wide as well as too narrow, and the levels' depths err with it. The edges' error also passes into the formation energies of charged states, and of those with a shallow or localised carrier.", "The chemical potentials rest on energies at 0 K in r²SCAN, by our DFT code, of the elements, the host and any competing phases, each relaxed within its symmetry and searched for lower magnetic states in small cells. Those phases were picked from lists of known and predicted crystals by earlier calculations and learned potentials' estimates, so one may have been missed. Unmeasured cells that seem to be only the host with a little of the guest weren't counted."], "on HSE06": ["Our DFT code then relaxed the perfect cell and three of the defect's structures in HSE06, on the same lattice. The perfect cell's atoms moved by up to 0.04 Å, which gained 0.07 eV, and the defect's structures were given the same moves beforehand. The valence-band top and the gap of 3.92 eV are HSE06's by our DFT code for the crystal's own cell, whose atoms were relaxed likewise, but on a k-mesh and with its symmetry kept. That widened the gap by 0.04 eV.", "At each structure's end our DFT code searched for a lower electronic state, with the net spin free. The atoms were held in that search, so it can miss a state that is lower only once they have moved. For the states that count it found none more than 0.03 eV lower.", "With r²SCAN, VASP also relaxed the states that are stable or nearly so in a larger supercell, of 130 atoms whose images lie 12.8 Å apart, and corrected them likewise. That changed their energies by +0.15 eV at +2, +0.01 eV at +1 and +0.09 eV at 0. HSE06 wasn't run in that cell, and its energies at those charges are given the same changes. A still larger cell might move a level by up to as much again, either way. Any other charge takes the change of the nearest one that was repeated without a trapped carrier. Where its own electron is spread and not trapped, that state takes the change of the one without it.", "As the Fermi level rises through the gap, the defect's charge goes from +2 to +1, then 0. (+2/+1) lies 3.17 eV above the valence-band top and 0.75 eV below the conduction-band bottom. (+1/0) lies 3.76 eV above the valence-band top and 0.16 eV below the conduction-band bottom. No negative state was found to be stable in the gap.", "Counting from the valence-band top, the study from r²SCAN's energies, in HSE06's gap of 3.88 eV on r²SCAN's structure, has (+2/+1) at 3.33 eV; (+1/0) at 3.43 eV. That study's energy at a charge of +1 isn't plain r²SCAN's, whose self-interaction tends to spread a carrier. The trapped electron's energy is taken from its orbital, as calculated in the same structure without that carrier.", "At a charge of +2, it has 4 O at 2.02 Å, and one Pb atom has moved 0.8 Å away from it. At a charge of +1, with one unpaired electron and 82% of the atoms' spin on one Ti, it has 4 O at 2.02 Å, and one Pb atom has moved 0.8 Å away from it. At a charge of 0, it has 4 O at 2.05 to 2.15 Å, and one Pb atom has moved 0.8 Å away from it.", "The defect's own relaxation in HSE06 gained 0.04 eV at +2, 0.06 eV at +1 and 0.06 eV at 0. With self-interaction taken out, the study in r²SCAN traps an electron 0.55 eV from the conduction-band bottom, at a charge of +1. Methods can differ by half an eV or more on such a carrier, even on one structure.", "At a charge of +1 the defect can capture a hole from the valence-band top, which frees 3.17 eV. The atoms then move, by 3.6 amu^½ Å in mass-weighted distance, and give 0.88 eV to phonons, so the emission peaks at 2.29 eV. Of that relaxation, 0.25 eV is the correction for the cell's size, mostly for the ions' polarisation beyond it. The motion and its forces are only those within the cell. By the forces that set off that motion, the phonons' mean energy is 76 meV. That makes the band 0.61 eV wide at half its height in the cold, and 0.64 eV at 300 K. The two states' parabolas cross 1.5 eV up, which is the classical barrier to capture without light. Any error in HSE06's gap passes into these energies. Stiff modes rule the phonons' mean energy, and far softer ones the atoms' motion, so that Huang–Rhys factor can't be trusted. This hybrid's light, as it's calculated here, wasn't checked against measurement.", "At a charge of 0 at least one starting structure didn't settle, or moved atoms too far out for this cell, and is left out. No run was made at a negative charge, since the search stops where PBEsol shows no level of the defect's own for more electrons, so such a state isn't ruled out.", "In such a compound of Pb and Ti, HSE06's gap may be too wide as well as too narrow, and the levels' depths err with it."], "on DD-RSH-CAM": ["Our DFT code then relaxed the perfect cell and three of the defect's structures in DD-RSH-CAM, on the same lattice. The perfect cell's atoms moved by up to 0.06 Å, which gained 0.17 eV, and the defect's structures were given the same moves beforehand. The valence-band top and the gap of 4.42 eV are DD-RSH-CAM's by our DFT code for the crystal's own cell, whose atoms were relaxed likewise, but on a k-mesh and with its symmetry kept. That widened the gap by 0.05 eV. DD-RSH-CAM's share of exact exchange falls from 100% at short range to 16% at long range, which is the inverse of the crystal's electronic permittivity, and is half way between at 0.3 Å. Where a band edge is made of d levels whose shell isn't full, DD-RSH-CAM's gap can be far too wide: by 1 to 3 eV in the monoxides from MnO to NiO (Liu et al., 2020, J. Phys.: Condens. Matter 32, 015502). In our tests it is 0.7 eV too wide in TiO₂, whose shell is empty, and in LiCoO₂, whose cobalt has no moment, it is 6.5 eV where HSE06 gives 4.2.", "At each structure's end our DFT code searched for a lower electronic state, with the net spin free. The atoms were held in that search, so it can miss a state that is lower only once they have moved. For the states that count it found none more than 0.03 eV lower.", "With r²SCAN, VASP also relaxed the states that are stable or nearly so in a larger supercell, of 130 atoms whose images lie 12.8 Å apart, and corrected them likewise. That changed their energies by +0.15 eV at +2, +0.01 eV at +1 and +0.09 eV at 0. DD-RSH-CAM wasn't run in that cell, and its energies at those charges are given the same changes. A still larger cell might move a level by up to as much again, either way. Any other charge takes the change of the nearest one that was repeated without a trapped carrier. Where its own electron is spread and not trapped, that state takes the change of the one without it.", "As the Fermi level rises through the gap, the defect's charge goes from +2 to +1, then 0. (+2/+1) lies 3.19 eV above the valence-band top and 1.22 eV below the conduction-band bottom. (+1/0) isn't settled: at a charge of 0, a further electron may well be held like the one before it, but this method can't show by how much. It isn't known whether the defect can turn negative.", "Counting from the valence-band top, the study from r²SCAN's energies, in HSE06's gap of 3.9 eV, has (+2/+1) at 3.33 eV; (+1/0) at 3.43 eV. That puts (+2/+1) 0.55 eV and (+1/0) 0.45 eV below HSE06's conduction-band bottom. That study's energy at a charge of +1 isn't plain r²SCAN's, whose self-interaction tends to spread a carrier. The trapped electron's energy is taken from its orbital, as calculated in the same structure without that carrier.", "At a charge of +2, it has 4 O at 2.01 Å, and one Pb atom has moved 0.8 Å away from it. At a charge of +1, with one unpaired electron and 85% of the atoms' spin on one Ti, it has 4 O at 2.01 Å, and one Pb atom has moved 0.8 Å away from it.", "At a charge of 0 it can rearrange, but the best such structure that was found misses being stable by 0.04 eV where it comes nearest: it has 4 O at 2.06 to 2.11 Å, and one Pb atom has moved 0.8 Å away from it.", "The defect's own relaxation in DD-RSH-CAM gained 0.08 eV at +2, 0.12 eV at +1 and 0.16 eV at 0. With self-interaction taken out, the study in r²SCAN traps an electron 0.55 eV from the conduction-band bottom, at a charge of +1. Methods can differ by half an eV or more on such a carrier, even on one structure.", "At a charge of +1 the defect can capture a hole from the valence-band top, which frees 3.19 eV. The atoms then move, by 3.8 amu^½ Å in mass-weighted distance, and give 1.01 eV to phonons, so the emission peaks at 2.19 eV. Of that relaxation, 0.24 eV is the correction for the cell's size, mostly for the ions' polarisation beyond it. The motion and its forces are only those within the cell. By the forces that set off that motion, the phonons' mean energy is 77 meV. That makes the band 0.66 eV wide at half its height in the cold, and 0.69 eV at 300 K. The two states' parabolas cross 1.2 eV up, which is the classical barrier to capture without light. Any error in DD-RSH-CAM's gap passes into these energies. Stiff modes rule the phonons' mean energy, and far softer ones the atoms' motion, so that Huang–Rhys factor can't be trusted. This hybrid's light, as it's calculated here, wasn't checked against measurement.", "At a charge of 0 at least one starting structure didn't settle, or moved atoms too far out for this cell, and is left out.", "These further numbers aren't settled. By DD-RSH-CAM's own states, at +2, +1 and 0, (+1/0) lies 0.04 eV inside the conduction band."]}, "run_times": ["HSE06 single point, with a search for lower states, in our DFT code (60 atoms): 20 s on one H200.", "HSE06 relaxation, with a search for lower states, in our DFT code (60 atoms): 18 s on one H200.", "HSE06 band edges of the host in our DFT code (10 atoms): 26 s on 16 vCPUs (AMD EPYC).", "HSE06 relaxation of the host's own cell in our DFT code (10 atoms): 149 s on 8 vCPUs (Intel Xeon).", "HSE06 band edges of the host in our DFT code (10 atoms): 80 s on 8 vCPUs (Intel Xeon).", "HSE06 relaxation, with a search for lower states, in our DFT code, 3 runs (61 atoms): 505 to 2,964 s each on 8 vCPUs (Intel Xeon).", "DD-RSH-CAM single point, with a search for lower states, in our DFT code (60 atoms): 26 s on one H200.", "DD-RSH-CAM relaxation, with a search for lower states, in our DFT code (60 atoms): 20 s on one H100.", "DD-RSH-CAM band edges of the host in our DFT code (10 atoms): 46 s on 16 vCPUs (AMD EPYC).", "DD-RSH-CAM relaxation of the host's own cell in our DFT code (10 atoms): 126 s on 8 vCPUs (AMD EPYC).", "DD-RSH-CAM band edges of the host in our DFT code (10 atoms): 94 s on 8 vCPUs (AMD EPYC).", "DD-RSH-CAM relaxation, with a search for lower states, in our DFT code, 3 runs (61 atoms): 1,223 to 1,566 s each on 8 vCPUs (AMD EPYC, Intel Xeon).", "HSE06 single point, with a search for lower states, in our DFT code (61 atoms): 94 s on 8 vCPUs (AMD EPYC).", "DD-RSH-CAM single point, with a search for lower states, in our DFT code (61 atoms): 137 s on 8 vCPUs (AMD EPYC).", "HSE06 single point of a reference in our DFT code (2 atoms): 28 s on 8 vCPUs (AMD EPYC).", "r²SCAN single point, with a search for lower states, in our DFT code, 4 runs (60 to 61 atoms): 34 to 62 s each on 8 vCPUs (AMD EPYC, Intel Xeon).", "r²SCAN single point of a reference in our DFT code (2 atoms): 6 s on 8 vCPUs (AMD EPYC)."]}